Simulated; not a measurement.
{"material": "amorphous In₇₄Ga₂₆ oxide", "family": "amorphous oxide semiconductors", "design": {"base": "In", "second": "Ga", "second_percent": 26, "third": null, "third_percent": 0, "fourth": null, "fourth_percent": 0}, "nominal_atomic_percent": {"Ga": 10.4, "In": 29.6, "O": 60.0}, "method": "One cell of this glass, which learned potentials quenched from the melt and DFT then relaxed. One cell's values scatter about the glass's. Springs kept the hot anions from pairing. So fast a quench leaves more disorder than a real glass has, and the composition may really crystallise or unmix. VASP then calculated the cells in r²SCAN+rVV10 at one k-point, without spin. A cell counts as relaxed if no force is over 0.15 eV/Å. A learned potential proposes how the ions follow a strain or a field, and directions in which it slides are pinned. That can leave one cell's modulus a fifth too high. The moduli are Voigt's averages, an upper bound. Neighbours are counted within 1.32 times the cation's usual distance to its three nearest anions, and their means are over the cations. The mean bond length averages each kind of bond's median. The formation energy is from the elements' crystals and molecules, whose runs had their own cutoff and k-meshes, with no correction. The electrons' responses are plain r²SCAN's. The spectrum is of independent electrons on a finer mesh, with the empty bands raised by HSE06's shift. Tauc's line is fitted where α is 30,000 to 200,000 per cm, and no gap is given where it ends well below the cells' lowest transitions. The index is at 633 nm, from ε∞ in a finite field, with that spectrum's dispersion.", "check_against_measurements": {"summary": "Against measurements on dense films and bulk glasses of oxides and oxynitrides, this method's mean error, and its root-mean-square error in a change, were: density 1% low and 5% (45 cases); Young's modulus 18% low and 21% (29 cases); index 1% high and 3% (34 cases); dielectric constant κ 3% low and 37% (76 cases); Tauc gap 13% low and 23% (31 cases, and 1 with no value). Over amorphous materials of all sorts, they were 1% high and 2% for 50 bond lengths, and 1% high and 13% for 53 coordination numbers. No formation energy or thermal conductivity was compared.", "properties": {"density": {"bar": "met", "least_change_taken_as_resolved": "12%"}, "Young's modulus": {"bar": "missed, with an error in a change of 21% (23% among films), against a bar of 11% and 64% for predicting no change", "least_change_taken_as_resolved": "26%"}, "refractive index": {"bar": "missed, with an error in a change of 4.1% among films, against a bar of 3.5% and 19% for predicting no change", "least_change_taken_as_resolved": "7%"}, "dielectric constant κ": {"bar": "missed, with an error in a change of 37% (45% among films), against a bar of 15% and 90% for predicting no change", "least_change_taken_as_resolved": "57%"}, "mean bond length": {"bar": "missed, with an error in a change of 2.7% among films, against a bar of 2% and 22% for predicting no change", "least_change_taken_as_resolved": "4%"}, "mean coordination number": {"bar": "missed, with an error in a change of 13% (15% among films), against a bar of 10% and 69% for predicting no change", "least_change_taken_as_resolved": "17%"}}}, "atoms_in_the_cell": {"Ga": 10, "In": 30, "O": 60}, "density_g_per_cm3": 6.649, "youngs_modulus_gpa": 96.941, "mean_coordination": 5.525, "mean_bond_length_angstrom": 2.119, "formation_energy_ev_per_atom": -1.81, "bulk_modulus_gpa": 85.097, "shear_modulus_gpa": 36.997, "failures": [], "structure_from_the_learned_potential": {"cubic_cell_side_angstrom": 10.879, "positions_angstrom": {"Ga": [[3.259, 10.652, 1.677], [0.838, 0.455, 5.619], [8.209, 1.797, 3.077], [5.024, 1.215, 10.527], [6.284, 4.49, 6.43], [5.852, 2.871, 2.257], [0.485, 9.876, 0.435], [8.659, 4.558, 3.911], [0.586, 5.095, 3.08], [3.882, 10.771, 6.128]], "In": [[5.414, 7.882, 1.39], [4.714, 6.484, 8.327], [0.246, 1.479, 9.493], [7.381, 7.129, 9.884], [3.638, 5.323, 2.648], [1.137, 4.44, 8.772], [8.793, 1.444, 6.111], [10.279, 7.211, 9.443], [9.099, 9.451, 4.42], [9.294, 7.546, 1.662], [3.326, 2.406, 4.432], [6.282, 7.381, 4.732], [0.422, 1.391, 2.585], [8.204, 10.272, 0.163], [2.1, 6.829, 0.35], [6.012, 10.443, 3.705], [3.2, 5.51, 5.67], [8.629, 4.326, 8.596], [9.246, 3.878, 0.834], [9.389, 6.517, 6.314], [2.394, 2.882, 0.747], [1.258, 8.463, 3.523], [6.474, 9.374, 7.153], [9.704, 9.978, 8.1], [7.299, 1.609, 8.847], [0.316, 3.534, 5.835], [4.042, 9.384, 9.38], [5.511, 4.223, 10.086], [3.613, 2.886, 7.768], [1.695, 8.272, 6.892]], "O": [[3.599, 0.121, 10.714], [2.846, 1.511, 6.447], [7.579, 3.411, 10.227], [10.328, 3.548, 9.848], [3.756, 8.036, 0.081], [0.26, 7.946, 0.369], [7.563, 5.375, 5.229], [2.076, 2.647, 9.487], [2.035, 4.256, 6.873], [10.632, 7.958, 7.393], [5.082, 6.293, 6.162], [8.623, 6.398, 8.319], [1.094, 2.025, 4.549], [1.861, 9.478, 1.761], [8.016, 0.409, 4.388], [6.565, 1.187, 2.355], [5.316, 9.235, 5.436], [7.517, 3.682, 2.542], [7.999, 8.159, 6.005], [9.138, 0.766, 9.546], [9.591, 5.314, 2.426], [8.774, 8.812, 9.506], [7.293, 8.711, 3.424], [10.781, 1.79, 7.056], [5.773, 6.148, 10.789], [3.218, 7.931, 8.132], [5.893, 8.195, 8.772], [6.398, 5.052, 8.202], [2.154, 10.004, 5.861], [0.894, 0.914, 0.578], [7.361, 8.331, 0.798], [2.053, 7.24, 5.146], [2.286, 4.461, 4.089], [4.669, 3.646, 3.333], [9.126, 2.812, 4.487], [10.118, 7.83, 3.614], [10.292, 4.737, 7.345], [0.302, 10.496, 3.854], [10.443, 5.188, 4.745], [7.743, 0.088, 7.395], [5.236, 2.262, 8.989], [1.674, 6.54, 2.459], [9.714, 9.805, 1.428], [9.029, 6.114, 0.029], [2.811, 1.477, 2.352], [0.716, 3.577, 1.922], [1.259, 6.32, 9.402], [6.486, 0.184, 10.259], [4.583, 0.753, 4.644], [4.665, 3.677, 6.053], [9.41, 1.862, 1.725], [4.844, 2.757, 0.673], [0.595, 10.173, 9.353], [7.676, 2.966, 7.158], [3.765, 4.737, 8.895], [4.741, 9.735, 2.208], [10.088, 10.418, 6.12], [3.078, 4.906, 0.722], [5.049, 6.737, 3.089], [4.705, 10.548, 7.776]]}}, "structure_relaxed_by_dft": {"cubic_cell_side_angstrom": 10.841, "positions_angstrom": {"Ga": [[3.241, 10.605, 1.68], [0.907, 0.449, 5.586], [8.165, 1.802, 3.06], [5.0, 1.22, 10.506], [6.285, 4.443, 6.458], [5.819, 2.866, 2.248], [0.473, 9.848, 0.434], [8.622, 4.56, 3.904], [0.583, 5.101, 3.075], [3.887, 10.645, 6.059]], "In": [[5.421, 7.832, 1.41], [4.657, 6.476, 8.247], [0.251, 1.489, 9.41], [7.335, 7.054, 9.856], [3.619, 5.308, 2.597], [1.24, 4.464, 8.763], [8.768, 1.46, 6.1], [10.23, 7.191, 9.378], [9.093, 9.445, 4.384], [9.271, 7.507, 1.675], [3.284, 2.38, 4.387], [6.277, 7.339, 4.73], [0.383, 1.381, 2.572], [8.164, 10.23, 0.175], [2.079, 6.85, 0.346], [6.004, 10.405, 3.685], [3.203, 5.434, 5.63], [8.666, 4.338, 8.599], [9.258, 3.874, 0.824], [9.364, 6.525, 6.263], [2.345, 2.852, 0.733], [1.296, 8.45, 3.576], [6.47, 9.344, 7.149], [9.667, 9.956, 8.068], [7.286, 1.619, 8.838], [0.291, 3.534, 5.845], [4.07, 9.377, 9.368], [5.462, 4.224, 10.05], [3.585, 2.78, 7.721], [1.673, 8.218, 6.89]], "O": [[3.563, 0.131, 10.68], [2.744, 1.379, 6.415], [7.572, 3.382, 10.192], [10.367, 3.555, 9.824], [3.775, 7.993, 0.073], [0.216, 7.906, 0.368], [7.533, 5.381, 5.227], [2.112, 2.605, 9.43], [2.052, 4.167, 6.831], [10.564, 7.978, 7.343], [5.067, 6.239, 6.129], [8.555, 6.397, 8.24], [1.054, 2.039, 4.534], [1.847, 9.419, 1.756], [7.968, 0.416, 4.379], [6.528, 1.167, 2.3], [5.288, 9.196, 5.423], [7.485, 3.668, 2.561], [7.974, 8.178, 5.982], [9.108, 0.76, 9.539], [9.53, 5.354, 2.412], [8.717, 8.787, 9.461], [7.277, 8.663, 3.398], [10.693, 1.847, 7.13], [5.813, 6.059, 0.078], [3.239, 7.98, 8.078], [5.867, 8.153, 8.76], [6.349, 5.077, 8.232], [2.17, 9.847, 5.673], [0.889, 0.938, 0.561], [7.364, 8.275, 0.797], [2.012, 7.127, 5.177], [2.269, 4.425, 4.041], [4.647, 3.649, 3.335], [9.106, 2.807, 4.48], [10.113, 7.798, 3.652], [10.32, 4.802, 7.348], [0.287, 10.467, 3.815], [10.392, 5.173, 4.732], [7.714, 0.122, 7.367], [5.225, 2.267, 8.958], [1.677, 6.545, 2.459], [9.674, 9.787, 1.454], [9.022, 6.029, 10.816], [2.786, 1.469, 2.361], [0.653, 3.582, 1.9], [1.291, 6.386, 9.306], [6.437, 0.148, 10.209], [4.582, 0.768, 4.62], [4.666, 3.601, 6.057], [9.353, 1.852, 1.692], [4.79, 2.767, 0.676], [0.61, 10.122, 9.314], [7.655, 3.016, 7.136], [3.71, 4.726, 8.836], [4.725, 9.683, 2.21], [10.09, 10.439, 6.097], [2.996, 4.885, 0.685], [4.998, 6.726, 3.122], [4.704, 10.537, 7.74]]}}, "run_times": ["melt and quench on the learned potential PET-MAD-S 1.6 (with VASP's single points, to correct its pressure), 6 runs (100 atoms): 4,006 to 5,841 s each on 16 vCPUs (AMD EPYC).", "r²SCAN+rVV10 relaxation in VASP, 6 runs (100 atoms): 1,544 to 5,084 s each on 16 vCPUs (AMD EPYC, Intel Xeon).", "r²SCAN response to a field in VASP, 4 runs (100 atoms): 1,347 to 2,822 s each on 16 vCPUs (AMD EPYC, Intel Xeon).", "r²SCAN+rVV10 force constants in VASP, 4 runs (100 atoms): 1,390 to 1,892 s each on 16 vCPUs (AMD EPYC, Intel Xeon).", "r²SCAN+rVV10 elastic constants in VASP, 6 runs (100 atoms): 2,259 to 4,001 s each on 16 vCPUs (AMD EPYC, Intel Xeon).", "HSE06 levels in VASP, 4 runs (100 atoms): 257 to 427 s each on 16 vCPUs (AMD EPYC, Intel Xeon).", "r²SCAN optical spectrum in VASP, 4 runs (100 atoms): 1,269 to 2,145 s each on 16 vCPUs (AMD EPYC, Intel Xeon)."]}